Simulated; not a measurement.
{"formula": "Ca3NF3", "space_group": "Pm-3m", "property": "lattice thermal conductivity", "of": {"temperature_K": 600}, "method": {"name": "the phonons' Boltzmann equation with three-phonon, four-phonon and isotope scattering, and wave-like tunnelling between branches, on forces from r²SCAN", "program": "The DFT code, phono3py 4.13 and FourPhonon 1.3, with our own scripts for the force constants", "known_error": "In our test of r²SCAN near 300 K on 7 crystals with such strongly damped phonons, it was typically a factor of 1.4 from the measured value, and mostly too low."}, "notes": ["The crystal is taken as perfectly ordered, and any mixing of its elements on one kind of site, as in a solid solution, would usually lower the conductivity, and greatly if their masses differ widely.", "The conductivity is a mean over directions, for the perfect lattice as it is at 0 K, whether or not that survives to this temperature.", "The force constants were fitted to the forces in 70 randomly displaced supercells, with Born charges found by perturbation theory with r²SCAN.", "The strongest bonds set the cubic forces' share, which says little of a loosely held atom.", "The carriers' medians are weighted by the heat that each mode carries, and that of the free path needn't be the product of the other two. These medians follow whichever modes still carry the heat, so more scattering can raise them.", "Branches are counted from the lowest at each wavevector.", "The phonons' mesh has 1,331 wavevectors, and a listed mode's share of the heat is that of all its equivalent wavevectors together. The modes nearest Γ also stand for the longer waves that the mesh misses, so their shares, and those of the lowest frequencies, depend on the mesh. The four-phonon rates are sampled at random, so the lifetime and share of a mode that is scattered mostly that way can be far off.", "Tunnelling between branches is in the conductivity, and is left out of the shares of the heat and of the medians.", "Wavevectors q are in the reciprocal axes of the conventional cell.", "The remaining notes are on the crystal's structure and ground state.", "The gap in r²SCAN is typically 20 to 30% too narrow, by our tests."], "caution": "Some of these results are doubtful; see the notes after them.", "values": {"conductivity_W_per_m_K": 5.9, "isotopically_pure_conductivity_W_per_m_K": 5.9, "conductivity_in_100_nm_grains_W_per_m_K": 4.2, "frequency_below_which_heat_is_carried_in_100_nm_grains_cm-1": {"50%": 135, "90%": 308}, "percent_of_heat_by_the_lowest_three_branches_in_100_nm_grains": 50, "lattice_thermal_diffusivity_mm2_per_s": 2.3, "isochoric_heat_capacity_MJ_per_m3_K": 2.56, "heat_carriers": {"median_free_path_nm": 13, "median_speed_km_per_s": 3.9, "median_lifetime_ps": 3.9, "percent_of_heat_capacity_that_carries_half_the_heat": 1.0}, "frequency_below_which_heat_is_carried_cm-1": {"50%": 78, "90%": 219}, "percent_of_heat_by_frequency_cm-1": {"0 to 50": 30, "50 to 100": 26, "100 to 150": 11, "150 to 200": 19, "200 to 250": 6, "250 to 300": 1, "300 to 350": 1, "350 to 400": 2, "over 400": 5}, "percent_of_heat_by_branch": {"1": 34, "2": 19, "3": 12, "4": 2, "5": 2, "6": 5, "7 to 21": 27}, "modes_that_carry_the_most_heat": [{"branch": 1, "at": "q = (1/11, 1/11, 0)", "equivalent_wavevectors": 12, "frequency_cm-1": 36, "speed_km_per_s": 4.0, "lifetime_ps": 50, "percent_of_heat": 8.0}, {"branch": 2, "at": "q = (1/11, 0, 0)", "equivalent_wavevectors": 6, "frequency_cm-1": 26, "speed_km_per_s": 3.9, "lifetime_ps": 86, "percent_of_heat": 7.7}, {"branch": 1, "at": "q = (1/11, 0, 0)", "equivalent_wavevectors": 6, "frequency_cm-1": 26, "speed_km_per_s": 3.9, "lifetime_ps": 86, "percent_of_heat": 7.7}, {"branch": 1, "at": "q = (2/11, 1/11, 0)", "equivalent_wavevectors": 24, "frequency_cm-1": 56, "speed_km_per_s": 3.7, "lifetime_ps": 28, "percent_of_heat": 5.9}, {"branch": 3, "at": "q = (1/11, 1/11, 0)", "equivalent_wavevectors": 12, "frequency_cm-1": 63, "speed_km_per_s": 6.5, "lifetime_ps": 7.7, "percent_of_heat": 3.2}, {"branch": 3, "at": "q = (1/11, 1/11, 1/11)", "equivalent_wavevectors": 8, "frequency_cm-1": 75, "speed_km_per_s": 6.3, "lifetime_ps": 9.3, "percent_of_heat": 2.2}, {"branch": 1, "at": "q = (3/11, 1/11, 0)", "equivalent_wavevectors": 24, "frequency_cm-1": 75, "speed_km_per_s": 3.2, "lifetime_ps": 15, "percent_of_heat": 2.2}, {"branch": 1, "at": "q = (2/11, 2/11, 0)", "equivalent_wavevectors": 12, "frequency_cm-1": 71, "speed_km_per_s": 3.7, "lifetime_ps": 17, "percent_of_heat": 1.7}], "heat_capacity_weighted_anharmonic_linewidth_percent_of_frequency": 7.8, "that_linewidth_without_four_phonon_scattering_percent": 2.9, "cubic_forces_at_classical_thermal_displacements_percent_of_harmonic": 22, "four_phonon_percent_of_heat_carrying_phonons_scattering": 23, "tunnelling_percent_of_conductivity": 9}, "structure": {"cell": {"a": 4.78}, "sites": [["Ca", "3c", 0, 0.5, 0.5], ["N", "1b", 0.5, 0.5, 0.5], ["F", "3d", 0.5, 0, 0]], "relaxed_in": "r²SCAN", "starting_structure": "a calculated one, made by putting other elements into a structure from the Materials Project or the Crystallography Open Database and relaxing it with the learned potential PET-OMat"}, "ground_state": {"method": "r²SCAN", "program": "dft", "energy_above_hull_meV_per_atom": 33, "magnetic_order": "none"}, "notes_on_the_results": {"notes": ["The conductivity would be 36% higher without four-phonon scattering, and unchanged in the relaxation-time approximation.", "Our own correction for the longest sound waves, which phono3py's mesh samples poorly, gives 11% of the conductivity.", "The grains' walls are taken to scatter every phonon. The conductivity in grains includes 0.53 W/(m K) of tunnelling, which was calculated again with the walls' scattering added to the modes' widths.", "Tunnelling isn't calculated again for the mean values without four-phonon scattering and with one isotope of each element, but is held at 0.52 W/(m K).", "By the fitted force constants, the lowest optical mode at Γ is 141 cm⁻¹, with 81% of its kinetic energy on Ca and 19% on F; and the lowest mode of the waves that double the cell, at X, is 97 cm⁻¹, moving the atoms mostly across the wavevector, with 75% of its kinetic energy on Ca and 19% on F. A mode can be low because its atoms are heavy, so these shares needn't show which atom is held most loosely.", "At 600 K its phonons are strongly damped. Heat then also shifts their frequencies, which is left out, and can change the value by a third or more.", "A separate calculation of its harmonic spectrum, by frozen waves, found no imaginary mode at its own wavevectors."]}, "run_times": {"this_property": ["Drawing of randomly displaced supercells: 1 s on 4 vCPUs (AMD EPYC).", "r²SCAN single point, 72 runs: from 7 s (21 atoms, 12 k-points) to 23 s (35 atoms, 12 k-points) on 4 vCPUs (AMD EPYC), summing to 15 min.", "r²SCAN single point, 2 runs (35 atoms, 16 k-points): 5 to 8 s each on 16 vCPUs (AMD EPYC).", "r²SCAN DFPT permittivity and Born charges with their ground state (7 atoms, 128 k-points, further k-points of its own for the field's response): 12 s on 4 vCPUs (AMD EPYC).", "phono3py and FourPhonon, phonon Boltzmann transport with three-phonon scattering and randomly sampled four-phonon processes, after a fit of force constants to given forces (7 atoms, 1,331 three-phonon q-points): 76 s on 16 vCPUs (AMD EPYC).", "Together these used 86 vCPU-minutes."]}}